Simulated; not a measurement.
{"formula": "CdSiO3", "space_group": "P2_1/c", "property": "relaxed structure and ground state", "method": {"name": "revPBE", "program": "dft", "in_general": "The crystal is relaxed with density functional theory in a plane-wave PAW code, using revPBE, a GGA functional, with spin. DFT starts from a learned potential's guess (PET-MAD or PET-OMat) where that lies near the starting structure, and from the starting structure too where the guess goes far. A few collinear magnetic orders are tried wherever a moment survives, and the relaxation keeps the starting symmetry unless such an order lowers it. All this is at 0 K, for perfectly ordered crystals, without zero-point energy, spin–orbit coupling, a Hubbard U or long-range dispersion forces."}, "values": {"volume_Å3_per_atom": 13.65, "density_g_per_cm3": 4.59, "formation_energy_eV_per_atom": -1.984, "band_gap_eV": 2.56, "least_direct_gap_eV": 2.56, "magnetic_order": "none"}, "structure": {"cell": {"a": 7.107, "b": 7.439, "c": 15.56, "beta": 95.39}, "sites": [["Cd", "4e", 0.0111, 0.1153, 0.2468], ["Cd", "4e", 0.2349, 0.6144, 0.5888], ["Cd", "4e", 0.2575, 0.1131, 0.6051], ["Si", "4e", 0.2373, 0.177, 0.9099], ["Si", "4e", 0.2386, 0.5982, 0.9106], ["Si", "4e", 0.4517, 0.6084, 0.3077], ["O", "4e", 0.0427, 0.1374, 0.8458], ["O", "4e", 0.0408, 0.6373, 0.8499], ["O", "4e", 0.2133, 0.1394, 0.0106], ["O", "4e", 0.2347, 0.6335, 0.0139], ["O", "4e", 0.2992, 0.1124, 0.398], ["O", "4e", 0.3046, 0.6025, 0.2211], ["O", "4e", 0.3196, 0.1104, 0.1974], ["O", "4e", 0.4119, 0.71, 0.8688], ["O", "4e", 0.4165, 0.0647, 0.8738]], "relaxed_in": "revPBE", "starting_structure": "a measured one from the Crystallography Open Database", "before_relaxation": {"space_group": "P2_1/c", "cell": {"a": 6.946, "b": 7.256, "c": 15.07, "beta": 94.79}, "sites": [["Cd", "4e", 0.0123, 0.1239, 0.2485], ["Cd", "4e", 0.2496, 0.6279, 0.5987], ["Cd", "4e", 0.2537, 0.1199, 0.6015], ["Si", "4e", 0.2385, 0.1612, 0.9101], ["Si", "4e", 0.2394, 0.5902, 0.9106], ["Si", "4e", 0.4539, 0.6233, 0.3014], ["O", "4e", 0.0431, 0.1232, 0.8463], ["O", "4e", 0.0428, 0.6305, 0.8491], ["O", "4e", 0.2259, 0.1201, 0.0132], ["O", "4e", 0.2314, 0.6289, 0.0148], ["O", "4e", 0.2977, 0.1239, 0.4004], ["O", "4e", 0.3046, 0.6241, 0.2141], ["O", "4e", 0.3173, 0.1255, 0.2045], ["O", "4e", 0.4158, 0.6982, 0.8667], ["O", "4e", 0.4167, 0.0551, 0.8659]]}}, "measured": ["Measured at an unlisted temperature: a = 6.946 Å, b = 7.256 Å, c = 15.070 Å and β = 94.79° (Weil, Acta Crystallographica E, 2005; COD 2206022). The relaxed volume is 8.2% larger. In the measured cell, the relaxed fractional coordinates put every atom within 0.20 Å of its measured place."], "notes_on_the_results": {"notes": ["Relaxed CdSiO₃: space group P2_1/c, 60 atoms in the primitive cell, 13.65 Å³ per atom, 4.59 g/cm³", "Neighbours: Cd1 has 7 O (6 at 2.35 to 2.47 and 1 at 2.97 Å). Cd2 has 6 O (5 at 2.21 to 2.52 and 1 at 2.95 Å) [1 more O at 3.41 Å]. Cd3 has 6 O at 2.30 to 2.52 Å [CdO₆ octahedron, angles 63 to 110°]. Si1, Si2 and Si3 have 4 O at 1.62 to 1.69 Å [SiO₄ tetrahedron, angles 103 to 122°]. O1, O2 and O7 have 1 Si at 1.63 to 1.65 Å and 3 Cd at 2.30 to 2.52 Å. O3 and O4 have 1 Si at 1.62 to 1.63 Å and 2 Cd at 2.21 to 2.36 Å. O5 has 2 Si at 1.64 Å (145° apart) and 1 Cd at 2.97 Å. O6 has 1 Si at 1.63 Å and 3 Cd (1 at 2.35, 1 at 2.42 and 1 at 2.95 Å). O8 and O9 have 2 Si at 1.66 to 1.69 Å (139 to 142° apart) and 1 Cd at 2.45 to 2.52 Å. The shortest Cd–Si distance is 3.10 Å, Si–Si 3.13 Å and Cd–Cd 3.50 Å.", "Formation energy: −1.984 eV per atom, from hcp Cd (space group P6_3/mmc), Si (space group Fd-3m) and O₂ molecules.", "Magnetism: no moments survive from a start with parallel spins.", "Band gap (revPBE): 2.56 eV, direct, at Γ."]}, "run_times": {"this_calculation": ["The learned potential PET-MAD, first guess at the structure, which DFT may not use (60 atoms): 13 s on 4 vCPUs (Intel Xeon).", "revPBE single point, 2 runs (60 atoms): 17 s (48 k-points) and 19 s (18 k-points, spin-polarised) on 16 vCPUs (AMD EPYC).", "revPBE relaxation (60 atoms, 18 k-points, 9 steps): 20 s on 16 vCPUs (AMD EPYC).", "revPBE single point with band energies, 2 runs (60 atoms, 12 k-points): 20 s (bands at 26 k-points) and 23 s (bands at 5 k-points) on 16 vCPUs.", "Together these used 27 vCPU-minutes."]}}